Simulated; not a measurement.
{"title": "Cl* + H* → HCl(g), at the two atoms of one dimer (Ge–Cl and Sn–H) on otherwise H-covered Ge(001)-2×1", "sort": "recombinative desorption", "process": "epitaxy on Ge from the vapour, or its doping, pretreatment or contamination", "equation": "Cl* + H* → HCl(g)", "surface": "H-covered Ge(001)-2×1: rows of dimers, eight to a cell. Each dangling bond bears H, except at the reacting site. The site is the two atoms of one dimer (Ge and Sn), of which the first bears Cl and the second H. In the equation, * marks a group on the surface.", "series": [{"series": "recombinative desorption, as the site's atoms change (reaction: Cl* + H* → HCl(g); crystal: Ge; face: (001)-2×1; cover of the other sites: H; site: the two atoms of one dimer)", "what_changes": "the site's atoms", "here": "at the two atoms of one dimer (Ge–Cl and Sn–H)"}, {"series": "recombinative desorption, as the reaction changes (crystal: Ge; face: (001)-2×1; cover of the other sites: H; site: the two atoms of one dimer; site's atoms: Ge and Sn)", "what_changes": "the reaction", "here": "Cl* + H* → HCl(g), at the two atoms of one dimer (Ge–Cl and Sn–H)"}, {"series": "recombinative desorption, as the cover of the other sites changes (reaction: Cl* + H* → HCl(g); crystal: Ge; face: (001)-2×1; at the two atoms of one dimer (Ge–Cl and Sn–H))", "what_changes": "the cover of the other sites", "here": "H"}, {"series": "recombinative desorption, as the face changes (reaction: Cl* + H* → HCl(g); crystal: Ge; cover of the other sites: H; site's atoms: Ge and Sn)", "what_changes": "the face", "here": "(001)-2×1, at the two atoms of one dimer (Ge–Cl and Sn–H)"}, {"series": "recombinative desorption, as the site changes (reaction: Cl* + H* → HCl(g); crystal: Ge; face: (001)-2×1; cover of the other sites: H; site's atoms: Ge and Sn)", "what_changes": "the site", "here": "at the two atoms of one dimer (Ge–Cl and Sn–H)"}], "method": {"slab": "The slab has 7 atomic layers, and was built at the bulk's r²SCAN+rVV10 lattice constants. Its lowest two layers are held, as is the underside's ending of H. The top's reconstruction and cover were chosen, and weren't tested against others. For this record DFT relaxed all but the 64 held atoms of the slab's 160 (SnGe₁₁₁H₄₇Cl), in a periodic cell of 16.00 by 16.00 Å at 90° (2.56 nm²) that is 25 Å high.", "dft": "Plane-wave PAW DFT in our DFT code, with a cutoff of 510 eV (around which the plane waves fade out), the single k-point (0.25, 0.25), Gaussian smearing of 0.02 eV and a dipole correction. Each gas is one molecule in a box, at the same cutoff. Structures were converged on r²SCAN+rVV10's own forces, to 0.03 eV/Å unless a doubt says otherwise, by our optimiser, in which a learned potential only chooses the next point. Each energy is then a single point with a search for lower electronic states, magnetic ones included. The values in HSE06-D3(BJ), rev-vdW-DF2 and RPBE are such single points on r²SCAN+rVV10's structures, and not those methods' own minima or saddles. RPBE has no dispersion term, so can put a state that dispersion binds, as it does a large adsorbed molecule, far too high.", "search": "Paths were searched with the potential PET-MAD (PET-MAD-S 1.6, learned from r²SCAN without spin), with D3(BJ) added. From 3 choices of reacting atoms it relaxed 189 poses with the bonds half made, tried to climb from 3 of them to saddles, and drove the bonds from 20 other starts, and found 23 paths, repeats included. One of the lowest paths was then tried in DFT. Each saddle has a negative curvature in DFT, and was followed down on both sides. A lower path, or another reaction altogether, may exist.", "clusters": "A value “on a cluster” is the slab's in HSE06-D3(BJ), plus the named method's less HSE06-D3(BJ)'s on H13ClGe8Sn, which is cut from each structure around the reacting atoms, with H on its 12 cut bonds. A gas is its own cluster. Those runs are our DFT code's, all-electron and scalar-relativistic, with the functionals in x2c-TZVPPall with added diffuse functions, and with no counterpoise correction. Whatever the cluster leaves out, such as most of a molecule's binding by dispersion, stays the hybrid's. As a test of the cut, the change from r²SCAN+rVV10 to HSE06-D3(BJ) in the barrier differs by 0.03 eV between cluster and slab, or 2% of that value.", "zero_point_terms": "They are harmonic, from the vibrations of 8 atoms at and around the reacting bonds, with all the others held. Each is for r²SCAN+rVV10's own states, and needn't suit a method whose value is between others.", "warnings": "The optimiser's points go through the program's interface for dynamics, which can warn of a trajectory's energy whenever the search jumps to an unrelated structure. A real change of electronic state at a given structure shows against its single point, and is then listed as a doubt."}, "known_errors": ["This sort of step missed our check against measurements. Against 6 measured barriers to the desorption of H₂ from Si, Ge and diamond, and of HCl and HBr from Ge, with zero-point terms added and the lowest of our mechanisms for each, r²SCAN+rVV10 was off by 0.33 eV on average (15% of their mean size), and too high in 4. On the same structures the error was 0.34 eV (15%) in HSE06-D3(BJ), 0.43 eV (19%) in rev-vdW-DF2, 0.49 eV (21%) in RPBE. Of 8 differences over 0.3 eV between those cases, r²SCAN+rVV10 had the right sign in 8, and was off by 0.63 eV (39%) on average. Most of the references rest on desorption peaks with an assumed prefactor, and are uncertain by about 15%. The largest misses, on diamond, are each for one mechanism. ", "In 94 random steps of this kind, a second search with two to four times the tries found a path more than 0.1 eV lower, or one with no barrier, in 6, where barriers averaged 1.0 eV. Six slower ones hadn't ended, and neither search can find a mechanism that wasn't among its routes.", "On our structures, mostly of non-metals, VASP's single points repeated 133 of r²SCAN+rVV10's barriers to 0.008 eV on average (1% of their mean size), and 159 reaction energies to 0.012 eV (1%). A finer k-mesh moved such values by under 0.01 eV on average (under 1%), and by 0.17 eV at most.", "Energies are electronic ones, extrapolated to no smearing, with no zero-point, thermal or entropy terms and no spin–orbit coupling. They hold for this slab and coverage, and the slab's size wasn't varied for this case."], "reacting_bonds": {"site_and_mechanism": "the two groups join and leave", "bonds_to_form": ["Cl160–H159"], "bonds_to_break": ["Sn12–H159"], "pairs_that_the_search_drew_together": ["Sn12–Cl160"], "bonds_free_to_break_or_stay": ["Ge11–Cl160"]}, "outcome": "One saddle was found on the path. The path's largest rise is from the surface before the step to the products apart.", "values": [{"quantity": "barrier", "definition": "The energy of the saddle less that of the surface before the step.", "eV": {"r²SCAN+rVV10": 1.54, "HSE06-D3(BJ)": 1.62, "rev-vdW-DF2": 1.28, "RPBE": 1.34, "ωB97M-V on a cluster": 1.87}, "agreement": "The slab's 3 methods with dispersion span 0.34 eV, or 22% of r²SCAN+rVV10's value.", "zero_point_term_to_add_eV": {"r²SCAN+rVV10": -0.08}}, {"quantity": "reverse barrier", "definition": "The energy of the saddle less that of the path's end.", "eV": {"r²SCAN+rVV10": 0.11, "HSE06-D3(BJ)": 0.23, "rev-vdW-DF2": 0.18, "RPBE": 0.26, "ωB97M-V on a cluster": 0.38}, "agreement": "The slab's 3 methods with dispersion span 0.12 eV, or 109% of r²SCAN+rVV10's value.", "zero_point_term_to_add_eV": {"r²SCAN+rVV10": -0.08}}, {"quantity": "largest rise", "definition": "Each method's own largest rise from one state to a later one, between the reactants and the products, among the states that it calculated. In r²SCAN+rVV10 it's from the surface before the step to the products apart.", "eV": {"r²SCAN+rVV10": 1.73, "HSE06-D3(BJ)": 1.71, "rev-vdW-DF2": 1.34, "RPBE": 1.34, "ωB97M-V on a cluster": 1.87}, "agreement": "The slab's 3 methods with dispersion span 0.39 eV, or 23% of r²SCAN+rVV10's value.", "zero_point_term_to_add_eV": {"r²SCAN+rVV10": -0.03}}, {"quantity": "reaction energy", "definition": "The energy of the products apart less that of the surface before the step. It's negative where the step releases energy. The surface after is the lowest of 3 relaxed forms.", "eV": {"r²SCAN+rVV10": 1.73, "HSE06-D3(BJ)": 1.71, "rev-vdW-DF2": 1.34, "RPBE": 1.05, "ωB97M-V on a cluster": 1.81}, "agreement": "The slab's 3 methods with dispersion agree on the sign, and span 0.39 eV, or 23% of r²SCAN+rVV10's value. RPBE, without dispersion, has the same sign as r²SCAN+rVV10.", "zero_point_term_to_add_eV": {"r²SCAN+rVV10": -0.03}}, {"quantity": "reaction energy before anything leaves", "definition": "The energy of the path's end less that of the surface before the step.", "eV": {"r²SCAN+rVV10": 1.43, "HSE06-D3(BJ)": 1.39, "rev-vdW-DF2": 1.1, "RPBE": 1.08, "ωB97M-V on a cluster": 1.48}, "agreement": "The slab's 3 methods with dispersion agree on the sign, and span 0.33 eV, or 23% of r²SCAN+rVV10's value. RPBE, without dispersion, has the same sign as r²SCAN+rVV10.", "zero_point_term_to_add_eV": {"r²SCAN+rVV10": 0.0}}, {"quantity": "desorption energy of what leaves", "definition": "The energy of the products apart less that of the path's end. It includes the surface's relaxation afterwards, and no barrier to it was searched for.", "eV": {"r²SCAN+rVV10": 0.29, "HSE06-D3(BJ)": 0.32, "rev-vdW-DF2": 0.24, "RPBE": -0.03, "ωB97M-V on a cluster": 0.33}, "agreement": "The slab's 3 methods with dispersion agree on the sign, and span 0.08 eV, or 28% of r²SCAN+rVV10's value.", "zero_point_term_to_add_eV": {"r²SCAN+rVV10": -0.03}}], "rate_constants": {"about": "log₁₀ of rates in s⁻¹ over one saddle at one site, by harmonic transition-state theory. Each takes its method's energies, and r²SCAN+rVV10's quantum vibrations of the atoms that the zero-point terms cover, with those under 50 cm⁻¹ raised to that. The spread is that of the methods with dispersion. It isn't the whole error, since tunnelling, other paths, anharmonic motion and the other atoms' entropy are left out. None is given where a barrier is too low for the theory, or from a molecule that the method binds by under 3kT. They haven't been checked against measurements, and aren't rates of growth or etching.", "tables": [{"of": "From the surface before the step over the saddle. The products lie above this saddle, so the whole step can be far slower.", "rates": [{"celsius": 300, "log10_per_second": {"r²SCAN+rVV10": 0.0, "HSE06-D3(BJ)": -0.7, "rev-vdW-DF2": 2.3, "RPBE": 1.8, "ωB97M-V on a cluster": -2.8}, "spread_in_decades": 5.1}, {"celsius": 400, "log10_per_second": {"r²SCAN+rVV10": 2.0, "HSE06-D3(BJ)": 1.4, "rev-vdW-DF2": 3.9, "RPBE": 3.5, "ωB97M-V on a cluster": -0.5}, "spread_in_decades": 4.4}, {"celsius": 500, "log10_per_second": {"r²SCAN+rVV10": 3.4, "HSE06-D3(BJ)": 2.9, "rev-vdW-DF2": 5.1, "RPBE": 4.7, "ωB97M-V on a cluster": 1.3}, "spread_in_decades": 3.8}]}, {"of": "Backwards from the path's end over the saddle. The molecule can desorb instead, so this doesn't rank gases by how readily they react.", "rates": [{"celsius": 300, "log10_per_second": {"r²SCAN+rVV10": null, "HSE06-D3(BJ)": 10.3, "rev-vdW-DF2": 10.8, "RPBE": null, "ωB97M-V on a cluster": 9.0}}, {"celsius": 400, "log10_per_second": {"r²SCAN+rVV10": null, "HSE06-D3(BJ)": 10.5, "rev-vdW-DF2": 10.9, "RPBE": null, "ωB97M-V on a cluster": 9.4}}, {"celsius": 500, "log10_per_second": {"r²SCAN+rVV10": null, "HSE06-D3(BJ)": 10.7, "rev-vdW-DF2": 11.0, "RPBE": null, "ωB97M-V on a cluster": 9.7}}]}]}, "states": {"about": "All of these are r²SCAN+rVV10's, unless a key names another method. An atom's number is its place in the cell, and a bonded neighbour is any atom within about 1.3 times the sum of the covalent radii, which at a saddle can be a mere contact. Energies count from the surface before the step, with any arriving gas far away. An imaginary wavenumber is from DFT's curvature along a direction that the optimiser's model gave, so its size is a lower limit. Stiff vibrations are the harmonic ones above 1300 cm⁻¹, of the atoms around the reacting bonds alone. Bader's charges are left out where their basins were doubtful, and on a slab with covalent bonds between like atoms, where their signs can mislead. Löwdin's are on another scale, and are too positive by the electrons that their orbitals miss, as their mean shows. A slab's gap and edges are those of the whole thin slab at its k-points, surface states and underside included, so they aren't the material's own. Those points omit Γ, so they can overstate even the slab's gap, and serve only to compare states. Where a molecule has no bound empty level, its LUMO is a state of its box. The dipole is the whole cell's, and is positive where its positive end is on top.", "in_order": [{"state": "the surface before the step", "is": "a minimum", "energy_eV": 0.0, "lengths_Å": {"Cl160–H159": 4.26, "Sn12–H159": 1.72, "Sn12–Cl160": 4.08, "Ge11–Cl160": 2.2}, "stiff_vibrations_per_cm": [1861], "bonded_neighbours_Å": {"Ge11": "Cl160 2.20, Ge23 2.45, Ge27 2.45, Sn12 2.68", "Sn12": "H159 1.72, Ge28 2.61, Ge24 2.61, Ge11 2.68", "H159": "Sn12 1.72", "Cl160": "Ge11 2.20"}, "loewdin_charges_e": {"Ge11": 0.25, "Sn12": 0.33, "H159": -0.07, "Cl160": -0.28, "mean of all atoms": 0.03}, "gap_eV": {"r²SCAN+rVV10": 1.77, "HSE06-D3(BJ)": 2.16}, "band_edges_from_the_vacuum_eV": {"r²SCAN+rVV10": {"highest_filled": -5.25, "lowest_empty": -3.48}, "HSE06-D3(BJ)": {"highest_filled": -5.43, "lowest_empty": -3.27}}, "dipole_e_Å": -0.01}, {"state": "the path's start", "is": "a minimum", "energy_eV": 0.0, "lengths_Å": {"Cl160–H159": 4.26, "Sn12–H159": 1.72, "Sn12–Cl160": 4.09, "Ge11–Cl160": 2.2}}, {"state": "the saddle", "is": "a saddle", "energy_eV": 1.54, "lengths_Å": {"Cl160–H159": 1.52, "Sn12–H159": 2.11, "Sn12–Cl160": 3.44, "Ge11–Cl160": 2.52}, "angles_deg": {"Sn12–H159–Cl160": 142, "Ge11–Cl160–H159": 74}, "imaginary_wavenumber_per_cm": 509, "bonded_neighbours_Å": {"Ge11": "Ge23 2.44, Ge27 2.44, Cl160 2.52, Sn12 2.71", "Sn12": "H159 2.11, Ge28 2.65, Ge24 2.65, Ge11 2.71", "H159": "Cl160 1.52, Sn12 2.11", "Cl160": "H159 1.52, Ge11 2.52"}, "loewdin_charges_e": {"Ge11": 0.18, "Sn12": 0.07, "H159": 0.14, "Cl160": -0.14, "mean of all atoms": 0.03}, "gap_eV": {"r²SCAN+rVV10": 1.77, "HSE06-D3(BJ)": 2.16}, "dipole_e_Å": 0.13}, {"state": "the path's end", "is": "a minimum", "energy_eV": 1.43, "lengths_Å": {"Cl160–H159": 1.29, "Sn12–H159": 3.07, "Sn12–Cl160": 4.03, "Ge11–Cl160": 2.9}, "stiff_vibrations_per_cm": [2747], "bonded_neighbours_Å": {"Ge11": "Ge23 2.43, Ge27 2.43, Sn12 2.74", "Sn12": "Ge24 2.69, Ge28 2.69, Ge11 2.74", "H159": "Cl160 1.29", "Cl160": "H159 1.29"}, "loewdin_charges_e": {"Ge11": 0.16, "Sn12": 0.01, "H159": 0.27, "Cl160": -0.09, "mean of all atoms": 0.03}, "gap_eV": {"r²SCAN+rVV10": 1.41, "HSE06-D3(BJ)": 1.79}, "dipole_e_Å": 0.31}, {"state": "the surface after the step", "is": "a minimum", "bonded_neighbours_Å": {"Ge11": "Ge27 2.43, Ge23 2.43, Sn12 2.73", "Sn12": "Ge28 2.71, Ge24 2.71, Ge11 2.73"}, "loewdin_charges_e": {"Ge11": 0.16, "Sn12": 0.08, "mean of all atoms": 0.03}, "gap_eV": {"r²SCAN+rVV10": 1.04, "HSE06-D3(BJ)": 1.43}, "band_edges_from_the_vacuum_eV": {"r²SCAN+rVV10": {"highest_filled": -5.07, "lowest_empty": -4.02}, "HSE06-D3(BJ)": {"highest_filled": -5.22, "lowest_empty": -3.79}}, "dipole_e_Å": 0.17}, {"state": "the leaving gas", "is": "a molecule of HCl", "lengths_Å": {"Cl160–H159": 1.28}, "stiff_vibrations_per_cm": [2972], "bonded_neighbours_Å": {"H159": "Cl160 1.28", "Cl160": "H159 1.28"}, "loewdin_charges_e": {"H159": 0.28, "Cl160": -0.19, "mean of all atoms": 0.05}, "homo_lumo_gap_eV": {"r²SCAN+rVV10": 7.77, "HSE06-D3(BJ)": 8.29}}]}, "structures": {"about": "Positions in Å of the reacting groups and the atoms that hold them, with the vacuum along +z. The slab is periodic in its plane, so two bonded atoms may be printed a cell apart. The minima and saddles are r²SCAN+rVV10's.", "the path's start": "Ge11 8.63 8.00 15.33; Sn12 11.30 8.00 15.55; Ge23 8.09 5.97 14.07; Ge24 11.92 5.93 14.08; Ge27 8.09 10.03 14.07; Ge28 11.92 10.07 14.08; H159 11.85 8.00 17.18; Cl160 7.59 8.00 17.26", "the saddle": "Ge11 8.85 8.00 15.11; Sn12 11.47 8.00 15.80; Ge23 8.07 5.94 14.07; Ge24 11.93 6.00 14.12; Ge27 8.07 10.06 14.07; Ge28 11.93 10.01 14.12; H159 10.05 8.00 17.36; Cl160 8.55 8.00 17.61", "the path's end": "Ge11 8.95 8.00 15.07; Sn12 11.54 8.00 15.96; Ge23 8.08 5.96 14.06; Ge24 11.91 6.06 14.14; Ge27 8.08 10.04 14.06; Ge28 11.91 9.95 14.14; H159 9.23 8.00 17.99; Cl160 7.95 8.00 17.80"}, "run_times": ["relaxations with the learned potential PET-MAD and D3(BJ) (160 atoms): 42 s on 8 vCPUs (AMD EPYC).", "search for the step's paths with the learned potential PET-MAD and D3(BJ) (160 atoms): 1,036 s on 16 vCPUs (Intel Xeon).", "r²SCAN+rVV10 relaxation in our DFT code, with the learned potential PET-MAD choosing the steps, 4 runs (158 to 160 atoms): 172 to 523 s each on 16 vCPUs (AMD EPYC, Intel Xeon).", "r²SCAN+rVV10 single point in our DFT code, with a search for lower electronic states, 8 runs (158 to 160 atoms): 223 to 1,115 s each on 16 vCPUs (AMD EPYC, Intel Xeon).", "r²SCAN+rVV10 search for saddles and their ends in our DFT code, with the learned potential PET-MAD choosing the steps (160 atoms): 735 s on 16 vCPUs (AMD EPYC).", "r²SCAN+rVV10 relaxation of a molecule in our DFT code, with the learned potential PET-MAD choosing the steps (2 atoms): 44 s on 8 vCPUs (Intel Xeon).", "r²SCAN+rVV10 single point of a molecule in our DFT code, with a search for lower electronic states (2 atoms): 52 s on 8 vCPUs (Intel Xeon).", "rev-vdW-DF2 single point of a molecule in our DFT code, with a search for lower electronic states (2 atoms): 37 s on 8 vCPUs (Intel Xeon).", "RPBE single point of a molecule in our DFT code, with a search for lower electronic states (2 atoms): 13 s on 8 vCPUs (Intel Xeon).", "HSE06-D3(BJ) single point of a molecule in our DFT code, with a search for lower electronic states (2 atoms): 39 s on 8 vCPUs (Intel Xeon).", "rev-vdW-DF2 single point in our DFT code, with a search for lower electronic states (160 atoms): 249 s on 16 vCPUs (AMD EPYC).", "RPBE single point in our DFT code, with a search for lower electronic states (160 atoms): 219 s on 16 vCPUs (Intel Xeon).", "HSE06-D3(BJ) single point in our DFT code, with a search for lower electronic states (160 atoms): 40 s on one H100.", "rev-vdW-DF2 single points on 3 structures in our DFT code, with a search for lower electronic states (160 atoms): 1,073 s on 16 vCPUs (Intel Xeon).", "RPBE single points on 3 structures in our DFT code, with a search for lower electronic states (160 atoms): 851 s on 16 vCPUs (Intel Xeon).", "HSE06-D3(BJ) single points on 3 structures in our DFT code, with a search for lower electronic states (160 atoms): 112 s on one H100.", "r²SCAN+rVV10 force constants by finite differences in our DFT code, 4 runs (158 to 160 atoms): 1,334 to 3,794 s each on 16 vCPUs (AMD EPYC, Intel Xeon).", "r²SCAN+rVV10 force constants by finite differences in our DFT code (2 atoms): 76 s on 8 vCPUs (Intel Xeon).", "single points of a molecule or a capped cluster in HSE06-D3(BJ), ωB97M-V, r²SCAN+rVV10, in a triple-zeta basis, in our DFT code, 3 runs (23 atoms): 38 to 99 s each on 16 vCPUs (Intel Xeon).", "single points of a molecule or a capped cluster in HSE06-D3(BJ), ωB97M-V, r²SCAN+rVV10, in a triple-zeta basis, in our DFT code, 2 runs (2 to 21 atoms): 3 to 94 s each on 8 vCPUs (AMD EPYC, Intel Xeon)."]}